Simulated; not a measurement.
{"formula": "C6H10Cl2Cu2N2O2", "space_group": "C2/c", "property": "Bader charges", "method": {"name": "r²SCAN+rVV10, with Bader's analysis of the density", "program": "our DFT code", "known_error": "In our tests on over 100 crystals, our DFT code's and VASP's mean charges of an element differed by 0.01 e in the median, and by about 0.3 e at most, in perchlorates, where our DFT code's match a calculation with all the electrons."}, "notes": ["Sites are numbered by element in the order of the structure's list, and are given only where an element's atoms differ by 0.05 e or more.", "A Bader charge is not an oxidation state: in a salt it's usually smaller, and in an alloy it also counts how the atoms share the space.", "Our own script averages the atoms' charges, and gives any maximum of the density on a bond between two like atoms of a non-metal or metalloid to those atoms.", "The remaining notes are on the crystal's structure and ground state.", "r²SCAN binds monovalent Cu in halides too weakly against divalent Cu and the metal, by 0.3 to 0.5 eV for each Cu atom in our tests against measurement. So it makes the real CuCl, CuBr and CuI unstable, and halides with less Cu too stable.", "r²SCAN+rVV10 puts Cu's and Ag's filled d levels too high, so such a compound's gap is typically 0.6 to 1.1 eV too narrow, and can close."], "structure": {"cell": {"a": 13.391, "b": 13.189, "c": 6.196, "beta": 98.85}, "sites": [["N", "8f", 0.1103, 0.1824, 0.2748], ["H", "8f", 0.0377, 0.0892, 0.0285], ["H", "8f", 0.0375, 0.2758, 0.0276], ["H", "8f", 0.0948, 0.3407, 0.263], ["H", "8f", 0.0948, 0.0238, 0.2647], ["H", "8f", 0.1259, 0.1822, 0.4418], ["Cu", "8f", 0.2494, 0.1719, 0.1848], ["C", "8f", 0.0501, 0.2741, 0.2067], ["C", "8f", 0.0502, 0.0906, 0.2073], ["C", "8f", 0.157, 0.4167, 0.7039], ["O", "8f", 0.0966, 0.4729, 0.6296], ["Cl", "8f", 0.1984, 0.1569, 0.8008]], "relaxed_in": "r²SCAN+rVV10", "starting_structure": "a measured one from the Crystallography Open Database"}, "values": {"mean_charges_e": {"N": -1.1, "H": 0.12, "Cu": 0.75, "C": 0.55, "O": -1.18, "Cl": -0.69}, "charges_of_unlike_sites_e": {"H1": 0.03, "H2": 0.03, "H3": 0.06, "H4": 0.05, "H5": 0.41, "C1": 0.31, "C2": 0.31, "C3": 1.02}, "mean_basin_volumes_Å3": {"N": 10.3, "H": 6.0, "Cu": 13.8, "C": 9.6, "O": 19.7, "Cl": 31.2}}, "ground_state": {"method": "r²SCAN+rVV10", "program": "our DFT code", "energy_above_hull_meV_per_atom": 223, "magnetic_order": "none"}, "run_times": {"this_property": ["Our DFT code, r²SCAN+rVV10 single point with Bader charges (48 atoms, 80 k-points): 28 s on 16 vCPUs (AMD EPYC)."]}}